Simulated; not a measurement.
{"formula": "Nd3Te4", "space_group": "I-43d", "property": "relaxed structure and ground state", "method": {"name": "r²SCAN0", "program": "our DFT code", "in_general": "The crystal is relaxed with density functional theory in our DFT code, a plane-wave PAW code, using r²SCAN0, a hybrid of r²SCAN with a quarter of exact exchange, with spin. DFT starts from a learned potential's guess (PET-MAD or PET-OMat) where that lies near the starting structure, and from the starting structure too where the guess goes far. A few collinear magnetic orders are tried wherever a moment survives, and the relaxation keeps the starting symmetry unless such an order lowers it. All this is at 0 K, for perfectly ordered crystals, without zero-point energy, spin–orbit coupling, a Hubbard U or long-range dispersion forces. Here r²SCAN relaxes each crystal first and searches its magnetic orders. r²SCAN0 then relaxes it again on a coarser k-mesh, and its energy is corrected to the usual mesh by the change that r²SCAN shows between the two. In HSE06, where we tested it, that leaves an error of about 2 meV per atom in an insulator, and up to 20 in a metal. Where both functionals give a crystal no moments and a gap of over 0.15 eV, and r²SCAN shows that the coarser mesh displaces its structure, that is corrected in the same way.", "caveats": ["Holding 4f in the core can leave false steps in formation energy against La and Lu, which keep it in the valence. We haven't measured them in r²SCAN0. A frozen 4f shell overstates the lanthanides' contraction. In our r²SCAN tests against measured cells, insulators' volumes were typically 2% too large with Pr or Nd and 1 to 2% too small with Dy to Tm, against 0.5% too large with Y, La or Lu.", "Our PAW files hold the 4f electrons of Nd in the core, as those of a trivalent ion, so its 4f moments and levels are left out unless a method treats that shell by name."]}, "notes": ["Nd is calculated as trivalent, with its 4f electrons held in the core, so their moment and levels are left out. Its PAW file is pslibrary's, regenerated by Quantum ESPRESSO 7.5's atomic code with an added f projector that was set by agreement with VASP.", "Holding 4f in the core can leave false steps in formation energy against La and Lu, which keep it in the valence. We haven't measured them in r²SCAN0. A frozen 4f shell overstates the lanthanides' contraction. In our r²SCAN tests against measured cells, insulators' volumes were typically 2% too large with Pr or Nd and 1 to 2% too small with Dy to Tm, against 0.5% too large with Y, La or Lu.", "r²SCAN0 began from r²SCAN's result, and ran on a coarser k-mesh. Its energy is corrected to the usual mesh by the change that r²SCAN shows between the two, which in a metal leaves it uncertain by 5 to 20 meV per atom."], "structure": {"cell": {"a": 9.524}, "sites": [["Nd", "12a", 0.375, 0, 0.25], ["Te", "16c", 0.0735, 0.0735, 0.0735]], "relaxed_in": "r²SCAN0", "starting_structure": "a measured one from the Crystallography Open Database", "before_relaxation": {"space_group": "I-43d", "cell": {"a": 9.43}, "sites": [["Nd", "12a", 0.375, 0, 0.25], ["Te", "16c", 0.083, 0.083, 0.083]]}}, "values": {"volume_Å3_per_atom": 30.86, "density_g_per_cm3": 7.25, "formation_energy_eV_per_atom": -1.852, "band_gap_eV": 0.0, "magnetic_order_without_4f_moments": "ferromagnetic", "net_spin_moment_without_4f_moments_μB_per_formula_unit": 0.38, "largest_atomic_spin_moment_without_4f_moments_μB": 0.05}, "measured": ["Measured at an unlisted temperature: a = 9.430 Å (Inorganic Materials (USSR) 2, 1506, 1966; COD 1539507). The relaxed volume is 3.0% larger. In the measured cell, the relaxed fractional coordinates put every atom within 0.16 Å of its measured place."], "notes_on_the_results": {"notes": ["Relaxed Nd₃Te₄: space group I-43d, 14 atoms in the primitive cell, 30.86 Å³ per atom, 7.25 g/cm³", "Neighbours: Nd has 8 Te (4 at 3.20 and 4 at 3.40 Å). Te has 6 Nd (3 at 3.20 and 3 at 3.40 Å).", "Formation energy: −1.852 eV per atom, from double hcp Nd (space group P6_3/mmc) and trigonal Te (space group P3_121).", "Magnetism: ferromagnetic, with a net moment of 0.38 μB per formula unit (μ₀M = 0.020 T). The pairs that Te bridges at over 140° are Nd–Te–Nd at 6.52 Å (162°). The moments within atomic spheres, whose radii are about 0.4 of each atom's shortest bond and so grow with it, are Nd 0.05 μB. Nd's 4f moment is left out, since its 4f electrons are held in the core. r²SCAN puts a state without moments lower, but this is the lowest that r²SCAN0 reached. Opposed spins weren't tried in r²SCAN0, so they may lie lower.", "This order shifts atoms by up to 0.03 Å, which is averaged out in the structure above. Before that averaging, Nd has 8 Te (4 at 3.20, 2 at 3.38 and 2 at 3.42 Å).", "r²SCAN had relaxed the crystal to 31.18 Å³ per atom.", "Band gap (r²SCAN0): none, so it is a metal."]}, "run_times": {"this_calculation": ["Our DFT code, r²SCAN single point, 9 runs: from 17 s (14 atoms, 108 k-points, light settings) to 38 s (14 atoms, 5×5×5 k-mesh, spin-polarised, light settings) on 4 vCPUs, summing to 3.6 min.", "Our DFT code, r²SCAN single point, 6 runs (spin-polarised): from 10 s (14 atoms, 5×5×5 k-mesh, light settings) to 49 s (28 atoms, 108 k-points) on 16 vCPUs, summing to 2.9 min.", "Our DFT code, r²SCAN relaxation (14 atoms, 5×5×5 k-mesh, 5 steps): 9 s on 16 vCPUs (AMD EPYC).", "Our DFT code, r²SCAN+U single point, 2 runs (14 atoms, 3×3×3 k-mesh, spin-polarised): 36 to 97 s each on 4 vCPUs (AMD EPYC).", "Our DFT code, r²SCAN+U search for the lowest filling of the orbitals, 2 runs (spin-polarised, light settings): 44 s (28 atoms, 4 k-points) and 4.5 min (14 atoms, 2×2×2 k-mesh) on 4 vCPUs (AMD EPYC).", "Our DFT code, r²SCAN+U single point, 10 runs: from 10 s (14 atoms, 3×3×3 k-mesh, light settings) to 68 s (14 atoms, 108 k-points, spin-polarised) on 4 vCPUs (AMD EPYC), summing to 5.2 min.", "Our DFT code, r²SCAN+U single point, 6 runs (spin-polarised): from 21 s (28 atoms, 16 k-points, light settings) to 70 s (28 atoms, 54 k-points) on 16 vCPUs, summing to 3.6 min.", "Our DFT code, r²SCAN0 single point (14 atoms, 2×2×2 k-mesh): 45 s on 16 vCPUs (AMD EPYC).", "Our DFT code, r²SCAN0 single point, 2 runs (28 atoms, 4 k-points, spin-polarised): 9.8 to 11 min each on 32 vCPUs (AMD EPYC).", "Our DFT code, r²SCAN0 relaxation (28 atoms, 4 k-points, spin-polarised, 4 steps): 12 min on 16 vCPUs (AMD EPYC).", "Together these used 17 vCPU-hours."]}}